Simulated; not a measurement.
{"material": "amorphous Al₉₃Hf₇ oxide", "family": "amorphous high-κ oxides", "design": {"base": "Al", "second": "Hf", "second_percent": 7, "third": null, "third_percent": 0, "fourth": null, "fourth_percent": 0, "nitrogen": 0}, "nominal_atomic_percent": {"Al": 36.69, "Hf": 2.76, "O": 60.55}, "method": "One cell of this glass, which learned potentials quenched from the melt and DFT then relaxed. One cell's values scatter about the glass's. Springs kept the hot anions from pairing. So fast a quench leaves more disorder than a real glass has, and the composition may really crystallise or unmix. VASP then calculated the cells in r²SCAN+rVV10 at one k-point, without spin. A cell counts as relaxed if no force is over 0.15 eV/Å. A learned potential proposes how the ions follow a strain or a field, and directions in which it slides are pinned. That can leave one cell's modulus a fifth too high. The moduli are Voigt's averages, an upper bound. Neighbours are counted within 1.32 times the cation's usual distance to its three nearest anions, and their means are over the cations. The mean bond length averages each kind of bond's median. The formation energy is from the elements' crystals and molecules, whose runs had their own cutoff and k-meshes, with no correction. The electrons' responses are plain r²SCAN's. The spectrum is of independent electrons on a finer mesh, with the empty bands raised by HSE06's shift. Tauc's line is fitted where α is 30,000 to 200,000 per cm, and no gap is given where it ends well below the cells' lowest transitions. The index is at 633 nm, from ε∞ in a finite field, with that spectrum's dispersion.", "check_against_measurements": {"summary": "Against measurements on dense films and bulk glasses of oxides and oxynitrides, this method's mean error, and its root-mean-square error in a change, were: density 1% low and 5% (45 cases); Young's modulus 18% low and 21% (29 cases); index 1% high and 3% (34 cases); dielectric constant κ 3% low and 37% (76 cases); Tauc gap 13% low and 23% (31 cases, and 1 with no value). Over amorphous materials of all sorts, they were 1% high and 2% for 50 bond lengths, and 1% high and 13% for 53 coordination numbers. No formation energy or thermal conductivity was compared.", "properties": {"density": {"bar": "met", "least_change_taken_as_resolved": "12%"}, "Young's modulus": {"bar": "missed, with an error in a change of 21% (23% among films), against a bar of 11% and 64% for predicting no change", "least_change_taken_as_resolved": "26%"}, "refractive index": {"bar": "missed, with an error in a change of 4.1% among films, against a bar of 3.5% and 19% for predicting no change", "least_change_taken_as_resolved": "7%"}, "dielectric constant κ": {"bar": "missed, with an error in a change of 37% (45% among films), against a bar of 15% and 90% for predicting no change", "least_change_taken_as_resolved": "57%"}, "Tauc gap": {"bar": "missed, with an error in a change of 23%, against a bar of 9% and 39% for predicting no change", "least_change_taken_as_resolved": "26%"}, "mean bond length": {"bar": "missed, with an error in a change of 2.7% among films, against a bar of 2% and 22% for predicting no change", "least_change_taken_as_resolved": "4%"}, "mean coordination number": {"bar": "missed, with an error in a change of 13% (15% among films), against a bar of 10% and 69% for predicting no change", "least_change_taken_as_resolved": "17%"}}}, "atoms_in_the_cell": {"Al": 36, "Hf": 3, "O": 60}, "density_g_per_cm3": 3.803, "youngs_modulus_gpa": 168.6, "mean_coordination": 4.744, "mean_bond_length_angstrom": 1.85, "formation_energy_ev_per_atom": -3.254, "bulk_modulus_gpa": 122.36, "shear_modulus_gpa": 66.36, "failures": [], "structure_from_the_learned_potential": {"cubic_cell_side_angstrom": 10.257, "positions_angstrom": {"Al": [[9.526, 2.423, 2.132], [1.347, 2.92, 4.816], [0.95, 6.819, 9.074], [8.673, 7.539, 0.814], [3.161, 8.09, 10.244], [5.231, 5.638, 0.66], [0.587, 4.254, 7.585], [7.693, 9.577, 8.642], [9.043, 4.68, 9.942], [4.519, 3.725, 5.559], [3.469, 8.221, 5.911], [4.266, 3.03, 8.821], [7.545, 3.08, 4.813], [5.748, 0.917, 8.827], [3.062, 0.13, 8.284], [2.434, 5.682, 1.928], [9.566, 1.112, 6.626], [0.437, 0.054, 4.277], [2.494, 4.688, 9.718], [8.665, 5.46, 5.876], [0.017, 6.991, 3.471], [8.423, 6.613, 8.247], [0.869, 2.234, 9.242], [9.233, 10.181, 1.414], [1.909, 2.572, 1.808], [3.447, 0.82, 5.311], [6.536, 7.541, 5.441], [6.613, 0.291, 5.728], [6.147, 8.202, 0.334], [2.018, 5.774, 5.166], [2.417, 8.871, 3.177], [4.58, 6.424, 3.825], [6.807, 3.832, 7.86], [6.665, 9.51, 2.891], [0.342, 9.423, 8.934], [0.218, 7.974, 6.237]], "Hf": [[4.334, 0.292, 1.286], [7.578, 5.141, 2.633], [6.772, 2.369, 1.149]], "O": [[1.532, 6.025, 3.408], [2.489, 3.043, 8.958], [0.055, 2.482, 7.587], [9.843, 0.681, 2.859], [5.881, 3.566, 4.537], [7.633, 7.918, 9.274], [3.073, 9.799, 6.607], [4.145, 5.974, 2.178], [7.965, 1.446, 5.68], [5.064, 3.799, 7.297], [3.71, 5.275, 4.946], [4.74, 7.234, 10.084], [9.583, 6.399, 9.906], [10.028, 7.873, 7.951], [6.53, 9.976, 9.958], [0.681, 8.596, 3.395], [1.437, 0.567, 8.793], [0.255, 3.972, 9.421], [7.59, 5.051, 8.939], [9.604, 5.478, 7.382], [7.647, 6.826, 6.593], [2.312, 4.139, 1.188], [10.053, 9.605, 5.812], [5.407, 8.791, 1.9], [4.269, 1.407, 7.964], [4.936, 1.872, 0.095], [6.531, 10.142, 7.452], [1.91, 7.327, 6.046], [0.65, 1.951, 0.767], [6.918, 6.628, 1.053], [6.091, 4.254, 1.506], [2.282, 0.049, 4.194], [1.878, 8.348, 9.005], [3.076, 2.574, 5.288], [7.762, 3.951, 6.425], [1.812, 5.508, 8.254], [8.563, 4.692, 4.302], [9.185, 0.104, 8.2], [8.73, 4.003, 1.232], [5.109, 0.695, 5.05], [6.974, 9.123, 4.635], [6.777, 2.431, 8.943], [8.486, 1.4, 0.842], [8.021, 8.963, 1.879], [5.019, 7.622, 6.233], [0.386, 1.581, 5.254], [9.14, 6.555, 2.27], [6.081, 0.878, 2.326], [4.316, 4.621, 9.742], [9.777, 6.802, 5.124], [3.573, 7.91, 4.104], [7.899, 2.732, 3.03], [3.166, 1.5, 2.196], [2.107, 6.481, 0.359], [3.943, 9.7, 9.645], [6.334, 6.49, 3.979], [0.827, 3.063, 3.129], [2.828, 8.971, 1.518], [9.873, 9.0, 0.268], [1.153, 4.382, 5.799]]}}, "structure_relaxed_by_dft": {"cubic_cell_side_angstrom": 10.251, "positions_angstrom": {"Al": [[9.519, 2.423, 2.134], [1.347, 2.919, 4.818], [0.951, 6.819, 9.069], [8.67, 7.531, 0.813], [3.164, 8.096, 10.234], [5.227, 5.631, 0.655], [0.592, 4.25, 7.584], [7.686, 9.576, 8.648], [9.043, 4.672, 9.935], [4.515, 3.734, 5.549], [3.469, 8.21, 5.912], [4.264, 3.032, 8.807], [7.539, 3.08, 4.808], [5.727, 0.907, 8.819], [3.058, 0.129, 8.265], [2.432, 5.68, 1.928], [9.555, 1.115, 6.626], [0.432, 0.056, 4.28], [2.479, 4.68, 9.711], [8.669, 5.45, 5.876], [0.012, 6.977, 3.467], [8.421, 6.613, 8.248], [0.867, 2.232, 9.24], [9.236, 10.168, 1.416], [1.914, 2.569, 1.816], [3.446, 0.823, 5.293], [6.538, 7.537, 5.443], [6.611, 0.288, 5.725], [6.145, 8.196, 0.348], [2.008, 5.771, 5.169], [2.41, 8.868, 3.171], [4.573, 6.421, 3.819], [6.805, 3.833, 7.858], [6.662, 9.504, 2.893], [0.345, 9.421, 8.924], [0.217, 7.963, 6.236]], "Hf": [[4.339, 0.301, 1.287], [7.563, 5.135, 2.635], [6.775, 2.363, 1.127]], "O": [[1.532, 6.016, 3.409], [2.484, 3.04, 8.941], [0.035, 2.485, 7.597], [9.823, 0.68, 2.868], [5.878, 3.582, 4.525], [7.637, 7.917, 9.289], [3.07, 9.796, 6.589], [4.145, 5.959, 2.175], [7.957, 1.447, 5.675], [5.065, 3.798, 7.288], [3.703, 5.278, 4.947], [4.735, 7.235, 10.082], [9.579, 6.392, 9.9], [10.021, 7.867, 7.951], [6.513, 9.972, 9.955], [0.674, 8.586, 3.389], [1.434, 0.571, 8.773], [0.275, 3.977, 9.429], [7.584, 5.05, 8.941], [9.598, 5.473, 7.388], [7.654, 6.826, 6.592], [2.3, 4.138, 1.189], [10.044, 9.592, 5.81], [5.398, 8.782, 1.911], [4.26, 1.409, 7.948], [4.925, 1.877, 0.081], [6.53, 10.136, 7.45], [1.908, 7.324, 6.048], [0.664, 1.938, 0.77], [6.908, 6.616, 1.056], [6.091, 4.247, 1.493], [2.273, 0.053, 4.183], [1.885, 8.349, 8.994], [3.077, 2.577, 5.286], [7.756, 3.949, 6.422], [1.814, 5.509, 8.248], [8.56, 4.683, 4.299], [9.177, 0.1, 8.191], [8.734, 3.995, 1.231], [5.109, 0.679, 5.032], [6.982, 9.114, 4.636], [6.772, 2.424, 8.933], [8.494, 1.392, 0.836], [8.01, 8.953, 1.865], [5.022, 7.616, 6.236], [0.391, 1.58, 5.264], [9.125, 6.547, 2.269], [6.092, 0.871, 2.31], [4.303, 4.618, 9.735], [9.782, 6.783, 5.123], [3.566, 7.906, 4.101], [7.889, 2.733, 3.023], [3.197, 1.528, 2.213], [2.103, 6.487, 0.363], [3.946, 9.707, 9.634], [6.329, 6.491, 3.978], [0.821, 3.06, 3.13], [2.826, 8.981, 1.512], [9.878, 8.991, 0.268], [1.143, 4.378, 5.8]]}}, "run_times": ["melt and quench on the learned potential PET-MAD-S 1.6 (with VASP's single points, to correct its pressure), 6 runs (99 to 101 atoms): 2,658 to 2,806 s each on 4 vCPUs (Intel Xeon).", "r²SCAN+rVV10 relaxation in VASP, 6 runs (99 to 101 atoms): 201 to 369 s each on 16 vCPUs (AMD EPYC, Intel Xeon).", "r²SCAN response to a field in VASP, 4 runs (99 to 101 atoms): 625 to 837 s each on 16 vCPUs (AMD EPYC, Intel Xeon).", "r²SCAN+rVV10 force constants in VASP, 4 runs (99 to 101 atoms): 430 to 597 s each on 16 vCPUs (AMD EPYC).", "r²SCAN+rVV10 elastic constants in VASP, 6 runs (99 to 101 atoms): 553 to 894 s each on 16 vCPUs (AMD EPYC, Intel Xeon).", "HSE06 levels in VASP, 4 runs (99 to 101 atoms): 108 to 145 s each on 16 vCPUs (AMD EPYC, Intel Xeon).", "r²SCAN optical spectrum in VASP, 4 runs (99 to 101 atoms): 299 to 478 s each on 16 vCPUs (AMD EPYC, Intel Xeon)."]}